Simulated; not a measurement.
{"formula": "SbAs3", "space_group": "R3m", "property": "relaxed structure and formation energy", "method": {"name": "r²SCAN+rVV10", "program": "dft", "known_error": "On layered crystals in our tests, it missed measured formation enthalpies by 0.08 eV per atom and volumes by 1.9% on average. Its competing phases and elements may have used any of our builds. Put on one zero, their energies agreed within 0.13 meV per atom in nine of ten, but about one magnetic run in fifty ended in another state."}, "notes": ["The values with spin–orbit coupling rest on a further run, with no atom moved. All the others leave it out.", "The hull is built from a list of measured and predicted phases of these elements, in the same method. Most of those were relaxed by a learned potential and then loosely by DFT, which in a few left the potential's cell as it was.", "The states at the Fermi level are averaged over about 0.1 eV.", "A label such as As1 counts that element's sites, in the structure's order.", "The formation energy is relative to rhombohedral Sb and grey As."], "caution": "Some of these results are doubtful; see the notes after them.", "structure": {"cell": {"a": 3.912, "c": 21.592}, "sites": [["Sb", "3a", 0, 0, 0], ["As", "3a", 0, 0, 0.2248], ["As", "3a", 0, 0, 0.5017], ["As", "3a", 0, 0, 0.7332]], "relaxed_in": "r²SCAN+rVV10", "before_relaxation": {"source": "a guess, made by putting other elements into another crystal's structure, and relaxing or resizing it with learned potentials", "space_group": "R3m", "cell": {"a": 3.816, "c": 24.582}, "sites": [["Sb", "3a", 0, 0, 0], ["As", "3a", 0, 0, 0.2171], ["As", "3a", 0, 0, 0.4983], ["As", "3a", 0, 0, 0.7276]]}}, "values": {"formation_energy_eV_per_atom": 0.018, "energy_above_hull_meV_per_atom": 24, "cohesive_energy_eV_per_atom": 2.98, "band_gap_eV": 0.0, "states_at_fermi_level_per_eV_per_atom": 0.09, "unenhanced_sommerfeld_coefficient_mJ_per_K2_per_mol_of_atoms": 0.21, "density_g_per_cm3": 6.03, "volume_Å3_per_atom": 23.85, "magnetic_order": "none", "formation_energy_with_spin_orbit_eV_per_atom": 0.019, "band_gap_with_spin_orbit_eV": 0.0, "states_at_fermi_level_with_spin_orbit_per_eV_per_atom": 0.09, "dimensions_of_bonding": 2, "is_polar": true, "nearest_neighbours_Å": {"As–As": 2.57, "Sb–As": 2.68}, "neighbours": {"Sb": "6 As (3 at 2.68 and 3 at 3.25 Å) [SbAs₃ trigonal pyramid]", "As1": "3 As at 2.57 Å and 3 Sb at 3.25 Å", "As2": "3 As at 2.57 Å", "As3": "3 Sb at 2.68 Å"}, "shortest_distances_of_other_pairs_Å": {"Sb–Sb": 3.91}, "lowest_mixture_of_other_formulas": [{"formula": "SbAs", "space_group": "R3m", "share_of_atoms": 0.5, "formation_energy_eV_per_atom": -0.011, "structure_is_from": "the Materials Project"}, {"formula": "As", "share_of_atoms": 0.5}], "energy_above_that_mixture_meV_per_atom": 24}, "notes_on_the_results": {"notes": ["DFT reaches this structure both by itself and after a learned potential has taken the relaxation's first steps. No distortion of lower symmetry was looked for, except any that an order of spins or orbitals brings, so the crystal may be unstable against one.", "Through its 6 As, Sb shares edges with 6 Sb.", "The strongest bonds, judged by their lengths, form layers, and the shortest contact between those is As–As at 3.15 Å.", "Another structure of this formula, one from Alexandria in space group R-3m, lies 8 meV per atom below the crystal. That structure has a formation energy of 0.010 eV per atom and 24.3 Å³ per atom, and is listed with 8 atoms in its primitive cell. On its own mesh of k-points, that structure's gap is zero in r²SCAN+rVV10.", "No moments survive from a start with parallel spins.", "It has no gap, as the valence and conduction bands overlap, by at least 0.51 eV.", "With spin–orbit coupling it has no gap, as the valence and conduction bands overlap by at least 0.48 eV. Without it there is none, as they overlap by at least 0.51 eV. The two overlaps come from different k-points, so a change in them needn't all be the coupling's."]}, "run_times": {"relaxation_and_ground_state": ["The learned potential PET-MAD, first guess at the structure, which DFT may not use (4 atoms): 14 s on 4 vCPUs (Intel Xeon).", "r²SCAN+rVV10 single point, 4 runs (4 atoms): from 4 s (100 k-points, spin-polarised) to 6 s (432 k-points, spin-polarised, light settings) on 4 vCPUs (AMD EPYC), summing to 18 s.", "r²SCAN+rVV10 relaxation, 5 runs (4 atoms): from 4 s (108 k-points, 5 steps) to 14 s (432 k-points, 13 steps) on 4 vCPUs (AMD EPYC), summing to 44 s.", "r²SCAN+rVV10 relaxation (4 atoms, 2,704 k-points, 6 steps): 18 s on 16 vCPUs (Intel Xeon).", "r²SCAN+rVV10 single point with band energies, 3 runs (4 atoms, 500 k-points): from 9 s (bands at 276 k-points) to 14 s (bands at 31 k-points) on 4 vCPUs (AMD EPYC), summing to 32 s.", "r²SCAN+rVV10 single point with band energies (4 atoms, 500 k-points, bands at 838 k-points): 9 s on 16 vCPUs (AMD EPYC).", "r²SCAN+rVV10 single point with density of states (4 atoms, 1,728 k-points): 15 s on 16 vCPUs (Intel Xeon).", "r²SCAN+rVV10+SOC single point with density of states (4 atoms, 1,728 k-points): 27 s on 16 vCPUs (Intel Xeon).", "r²SCAN+rVV10+SOC single point with band energies (4 atoms, 1,728 k-points, bands at 10 k-points): 18 s on 16 vCPUs (Intel Xeon).", "Together these used 30 vCPU-minutes."]}}